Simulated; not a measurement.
{"series": "Wet etching of SiF₃–Si(SiH₃)₂GeH₃, with 3 further water molecules", "what_changes": "the etchant", "about": "These values are gathered from the members' own records, and the series may have further members that aren't given here. A pair of members is compared in the methods that have both. The methods disagree on it if two put it in opposite orders, each by more than any stated margin, and it's otherwise too close to tell if one is within that margin. Signs are counted likewise. A percentage is null where the mean size is within the margin. Agreement between methods doesn't show that they're right.", "quantities": [{"quantity": "the free-energy barrier at 25 °C, in kJ/mol, as the largest rise from the separate reactants, their complex or an intermediate", "methods_and_checks": ["Each cluster is a free molecule, whose name gives the bond that breaks after a dash, or as atoms 1 and 2 of its SMILES, and one step's rate isn't a film's etch rate. The functionals' values are def2-TZVPD single points by PySCF 2.15.1, in SMD water unless another continuum is named, on B3LYP-D4's structures, which a learned potential proposed, and with B3LYP-D4's vibrations. Any CCSD(T) is Psi4 1.11's DLPNO, with MP2's correction to the basis limit and ωB97M-V's solvation. The separate reactants are the cluster alone, and the etchant with its waters, each at 1 mol/L but for water, which is pure. Every method's barrier is along the path whose top is the lowest found by ωB97M-V, though it may start from a minimum beside that path, and every method's highest free energy is on that same path, which needn't be the lowest by the other methods. These calculations missed their check against measurements. ωB97M-V's barriers are 13 kJ/mol (17%) off on average for molecules in water, and order 49 of 53 clearly different pairs rightly, but its differences are about as far off as the measured ones are large. Against films' etch rates it's 27 kJ/mol (30%) off for Si, Ge and their compounds, and 44 (54%) too low for metals' oxides. It orders only 24 of 35 clear pairs of films rightly, and wrongly makes nitride faster than silica in dilute HF, and Ge slower than Si in H₂O₂.", {"for": ["OH⁻"], "about": "Water's own path also runs in such a bath, so a barrier above water's doesn't mean that this etchant slows the step."}, {"for": ["H₂O₂, as an oxidant", "HO₂⁻, as an oxidant", "peracetic acid, as an oxidant"], "about": "In our oxidations by peroxides, ωB97M-V is on average 14 kJ/mol (about 12% of the barrier) above CCSD(T) at 100 highest saddles whose O–O is over 1.7 Å, by up to 49, but on average level with it at 292 shorter ones. So a barrier with a long O–O is probably too high, and its choice between two mechanisms with unlike O–O lengths is unreliable."}, {"for": ["H₂O₂, as an oxidant", "HO₂⁻, as an oxidant", "peracetic acid, as an oxidant"], "about": "The products' complex is the lowest oxidised form that was found, which may lie further steps beyond the last saddle."}], "members": [{"member": "water", "note": "Associative.", "ωB97M-V": 72.4, "PBE0-D3(BJ)": 71.8, "r²SCAN-D4": 66.0, "LC-ωPBE-D3(BJ)": 91.8, "ωB97M-V in C-PCM": 86.0}, {"member": "OH⁻", "note": "Associative.", "ωB97M-V": 46.2, "ωB97M-V in C-PCM": 48.8}, {"member": "HF", "note": "Associative. Its record lists a doubt.", "ωB97M-V": 87.5, "PBE0-D3(BJ)": 97.3, "r²SCAN-D4": 82.4, "LC-ωPBE-D3(BJ)": 107.1, "ωB97M-V in C-PCM": 112.9}, {"member": "F⁻", "note": "Associative. Its record lists a doubt.", "ωB97M-V": 41.2, "PBE0-D3(BJ)": 44.1, "r²SCAN-D4": 35.1, "LC-ωPBE-D3(BJ)": 62.9, "ωB97M-V in C-PCM": 34.9}, {"member": "HF₂⁻", "note": "Associative. Its record lists a doubt.", "ωB97M-V": 31.5, "PBE0-D3(BJ)": 38.2, "r²SCAN-D4": 28.5, "LC-ωPBE-D3(BJ)": 53.1, "ωB97M-V in C-PCM": 40.2}, {"member": "H₂O₂, as an oxidant", "note": "Oxidation in several steps.", "ωB97M-V": 58.6, "PBE0-D3(BJ)": 42.2, "r²SCAN-D4": 25.6, "LC-ωPBE-D3(BJ)": 75.8, "ωB97M-V in C-PCM": 69.1}, {"member": "HO₂⁻, as an oxidant", "note": "Oxidation in several steps.", "ωB97M-V": 37.4, "PBE0-D3(BJ)": 43.3, "r²SCAN-D4": 36.0, "LC-ωPBE-D3(BJ)": 57.5, "ωB97M-V in C-PCM": 37.7}, {"member": "peracetic acid, as an oxidant", "note": "Oxidation in several steps.", "ωB97M-V": 42.8, "PBE0-D3(BJ)": 35.2, "r²SCAN-D4": 25.5, "LC-ωPBE-D3(BJ)": 59.0, "ωB97M-V in C-PCM": 53.5}]}, {"quantity": "the path's highest free energy above the separate reactants at 25 °C, in kJ/mol", "methods_and_checks": ["Each cluster is a free molecule, whose name gives the bond that breaks after a dash, or as atoms 1 and 2 of its SMILES, and one step's rate isn't a film's etch rate. The functionals' values are def2-TZVPD single points by PySCF 2.15.1, in SMD water unless another continuum is named, on B3LYP-D4's structures, which a learned potential proposed, and with B3LYP-D4's vibrations. Any CCSD(T) is Psi4 1.11's DLPNO, with MP2's correction to the basis limit and ωB97M-V's solvation. The separate reactants are the cluster alone, and the etchant with its waters, each at 1 mol/L but for water, which is pure. Every method's barrier is along the path whose top is the lowest found by ωB97M-V, though it may start from a minimum beside that path, and every method's highest free energy is on that same path, which needn't be the lowest by the other methods. These calculations missed their check against measurements. ωB97M-V's barriers are 13 kJ/mol (17%) off on average for molecules in water, and order 49 of 53 clearly different pairs rightly, but its differences are about as far off as the measured ones are large. Against films' etch rates it's 27 kJ/mol (30%) off for Si, Ge and their compounds, and 44 (54%) too low for metals' oxides. It orders only 24 of 35 clear pairs of films rightly, and wrongly makes nitride faster than silica in dilute HF, and Ge slower than Si in H₂O₂.", {"for": ["OH⁻"], "about": "Water's own path also runs in such a bath, so a barrier above water's doesn't mean that this etchant slows the step."}, {"for": ["H₂O₂, as an oxidant", "HO₂⁻, as an oxidant", "peracetic acid, as an oxidant"], "about": "In our oxidations by peroxides, ωB97M-V is on average 14 kJ/mol (about 12% of the barrier) above CCSD(T) at 100 highest saddles whose O–O is over 1.7 Å, by up to 49, but on average level with it at 292 shorter ones. So a barrier with a long O–O is probably too high, and its choice between two mechanisms with unlike O–O lengths is unreliable."}, {"for": ["H₂O₂, as an oxidant", "HO₂⁻, as an oxidant", "peracetic acid, as an oxidant"], "about": "The products' complex is the lowest oxidised form that was found, which may lie further steps beyond the last saddle."}], "members": [{"member": "water", "ωB97M-V": 72.4, "PBE0-D3(BJ)": 71.8, "r²SCAN-D4": 66.0, "LC-ωPBE-D3(BJ)": 91.8, "ωB97M-V in C-PCM": 86.0}, {"member": "OH⁻", "ωB97M-V": 37.0, "PBE0-D3(BJ)": 41.8, "r²SCAN-D4": 36.2, "LC-ωPBE-D3(BJ)": 41.6, "ωB97M-V in C-PCM": 46.2}, {"member": "HF", "ωB97M-V": 87.5, "PBE0-D3(BJ)": 97.3, "r²SCAN-D4": 82.4, "LC-ωPBE-D3(BJ)": 107.1, "ωB97M-V in C-PCM": 112.9}, {"member": "F⁻", "ωB97M-V": 27.0, "PBE0-D3(BJ)": 35.5, "r²SCAN-D4": 27.8, "LC-ωPBE-D3(BJ)": 44.4, "ωB97M-V in C-PCM": 33.9}, {"member": "HF₂⁻", "ωB97M-V": 31.5, "PBE0-D3(BJ)": 38.2, "r²SCAN-D4": 28.5, "LC-ωPBE-D3(BJ)": 51.5, "ωB97M-V in C-PCM": 33.5}, {"member": "H₂O₂, as an oxidant", "ωB97M-V": 58.6, "PBE0-D3(BJ)": 42.2, "r²SCAN-D4": 25.6, "LC-ωPBE-D3(BJ)": 75.8, "ωB97M-V in C-PCM": 69.1}, {"member": "HO₂⁻, as an oxidant", "ωB97M-V": 37.2, "PBE0-D3(BJ)": 43.3, "r²SCAN-D4": 36.0, "LC-ωPBE-D3(BJ)": 44.4, "ωB97M-V in C-PCM": 36.3}, {"member": "peracetic acid, as an oxidant", "ωB97M-V": 42.8, "PBE0-D3(BJ)": 35.2, "r²SCAN-D4": 25.5, "LC-ωPBE-D3(BJ)": 59.0, "ωB97M-V in C-PCM": 53.5}], "agreement": {"margin": 4.0, "all methods": {"on_each_member's_sign": {"agree": 8, "disagree": 0}, "on_each_pair's_order": {"agree": 13, "disagree": 6, "too_close_to_tell": 9}}, "PBE0-D3(BJ) against ωB97M-V": {"on_each_member's_sign": {"agree": 8, "disagree": 0}, "on_each_pair's_order": {"agree": 18, "disagree": 2, "too_close_to_tell": 8}, "mean_difference": 1.41, "mean_absolute_difference_as_percent_of_the_mean_size": 15.4, "mean_absolute_difference_in_changes_between_members_as_percent_of_their_mean_size": 41.1}, "r²SCAN-D4 against ωB97M-V": {"on_each_member's_sign": {"agree": 8, "disagree": 0}, "on_each_pair's_order": {"agree": 17, "disagree": 4, "too_close_to_tell": 7}, "mean_difference": -8.25, "mean_absolute_difference_as_percent_of_the_mean_size": 17.2, "mean_absolute_difference_in_changes_between_members_as_percent_of_their_mean_size": 48.2}, "LC-ωPBE-D3(BJ) against ωB97M-V": {"on_each_member's_sign": {"agree": 8, "disagree": 0}, "on_each_pair's_order": {"agree": 23, "disagree": 2, "too_close_to_tell": 3}, "mean_difference": 15.2, "mean_absolute_difference_as_percent_of_the_mean_size": 30.9, "mean_absolute_difference_in_changes_between_members_as_percent_of_their_mean_size": 25.7}, "ωB97M-V in C-PCM against ωB97M-V": {"on_each_member's_sign": {"agree": 8, "disagree": 0}, "on_each_pair's_order": {"agree": 24, "disagree": 0, "too_close_to_tell": 4}, "mean_difference": 9.67, "mean_absolute_difference_as_percent_of_the_mean_size": 20.1, "mean_absolute_difference_in_changes_between_members_as_percent_of_their_mean_size": 36.5}}}, {"quantity": "the free energy of the whole reaction with the neutral reagent, between separate molecules with no explicit water at 25 °C, in kJ/mol", "methods_and_checks": ["Each cluster is a free molecule, whose name gives the bond that breaks after a dash, or as atoms 1 and 2 of its SMILES, and one step's rate isn't a film's etch rate. The functionals' values are def2-TZVPD single points by PySCF 2.15.1, in SMD water unless another continuum is named, on B3LYP-D4's structures, which a learned potential proposed, and with B3LYP-D4's vibrations. Any CCSD(T) is Psi4 1.11's DLPNO, with MP2's correction to the basis limit and ωB97M-V's solvation. The separate reactants are the cluster alone, and the etchant with its waters, each at 1 mol/L but for water, which is pure.", "Against eight measured equilibria, ωB97M-V's net reactions are 28 kJ/mol (109%) too favourable for the four in which HF replaces a borate's OH, and 6 (47%) off on average for the rest.", {"for": ["HF"], "about": "Against the NBS tables (Wagman et al., J. Phys. Chem. Ref. Data 11, Suppl. 2, 1982), ωB97M-V in SMD hydrates a lone HF 14 kJ/mol (43%) too weakly, and a water 4 kJ/mol (16%) too strongly, which by itself makes the side with HF too high."}], "members": [{"member": "water", "ωB97M-V": -104.2, "PBE0-D3(BJ)": -87.2, "r²SCAN-D4": -102.7, "LC-ωPBE-D3(BJ)": -90.1, "CCSD(T)": -105.8, "ωB97M-V in C-PCM": -111.1}, {"member": "HF", "ωB97M-V": -116.0, "PBE0-D3(BJ)": -97.9, "r²SCAN-D4": -117.5, "LC-ωPBE-D3(BJ)": -99.7, "CCSD(T)": -120.2, "ωB97M-V in C-PCM": -120.4}, {"member": "H₂O₂, as an oxidant", "ωB97M-V": -497.8, "PBE0-D3(BJ)": -475.1, "r²SCAN-D4": -489.8, "LC-ωPBE-D3(BJ)": -488.2, "CCSD(T)": -511.3, "ωB97M-V in C-PCM": -501.1}, {"member": "peracetic acid, as an oxidant", "ωB97M-V": -501.1, "PBE0-D3(BJ)": -476.1, "r²SCAN-D4": -483.7, "LC-ωPBE-D3(BJ)": -492.6, "CCSD(T)": -512.0, "ωB97M-V in C-PCM": -502.6}], "agreement": {"margin": 4.0, "all methods": {"on_each_member's_sign": {"agree": 4, "disagree": 0}, "on_each_pair's_order": {"agree": 5, "disagree": 1}}, "PBE0-D3(BJ) against ωB97M-V": {"on_each_member's_sign": {"agree": 4, "disagree": 0}, "on_each_pair's_order": {"agree": 5, "disagree": 0, "too_close_to_tell": 1}, "mean_difference": 20.7, "mean_absolute_difference_as_percent_of_the_mean_size": 6.8, "mean_absolute_difference_in_changes_between_members_as_percent_of_their_mean_size": 1.8}, "r²SCAN-D4 against ωB97M-V": {"on_each_member's_sign": {"agree": 4, "disagree": 0}, "on_each_pair's_order": {"agree": 5, "disagree": 0, "too_close_to_tell": 1}, "mean_difference": 6.35, "mean_absolute_difference_as_percent_of_the_mean_size": 2.3, "mean_absolute_difference_in_changes_between_members_as_percent_of_their_mean_size": 4.0}, "LC-ωPBE-D3(BJ) against ωB97M-V": {"on_each_member's_sign": {"agree": 4, "disagree": 0}, "on_each_pair's_order": {"agree": 5, "disagree": 0, "too_close_to_tell": 1}, "mean_difference": 12.1, "mean_absolute_difference_as_percent_of_the_mean_size": 4.0, "mean_absolute_difference_in_changes_between_members_as_percent_of_their_mean_size": 1.8}, "CCSD(T) against ωB97M-V": {"on_each_member's_sign": {"agree": 4, "disagree": 0}, "on_each_pair's_order": {"agree": 5, "disagree": 0, "too_close_to_tell": 1}, "mean_difference": -7.55, "mean_absolute_difference_as_percent_of_the_mean_size": 2.5, "mean_absolute_difference_in_changes_between_members_as_percent_of_their_mean_size": 2.7}, "ωB97M-V in C-PCM against ωB97M-V": {"on_each_member's_sign": {"agree": 4, "disagree": 0}, "on_each_pair's_order": {"agree": 5, "disagree": 0, "too_close_to_tell": 1}, "mean_difference": -4.03, "mean_absolute_difference_as_percent_of_the_mean_size": 1.3, "mean_absolute_difference_in_changes_between_members_as_percent_of_their_mean_size": 1.1}}}]}